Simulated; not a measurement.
{"property": "capture of carriers at a defect's level", "host": "α-quartz SiO₂", "formula": "SiO2", "space_group": "P3_221", "defect": "Zn on a site of Si", "symbol": "Zn_Si", "level": "(+2/+1)", "series": ["Capture at the levels of Zn_Si in α-quartz SiO₂", "Capture at the (+2/+1) level of Zn_Si in α-quartz SiO₂, alone and with a neighbouring defect", "Capture at the (+2/+1) level of defects on a site of Si in α-quartz SiO₂", "Capture at the (+2/+1) level of Zn on a cation's site, in several hosts"], "method": "Every value is calculated by DFT, and not measured, in our plane-wave PAW DFT code. Each is under its method's name: the screened hybrid HSE06; DD-r²SCAN, which is r²SCAN with a share of 1/ε∞ = 0.417 of unscreened exact exchange; the middle-range hybrid HISS; or plain r²SCAN, whose gap is too narrow. The cell has 144 sites, on r²SCAN's lattice, with one mean-value k-point and smooth cutoffs centred on 510 eV (HSE06 and HISS) and 540 eV (DD-r²SCAN and r²SCAN). Each charge's start came from a search of many sites, shapes and spins in r²SCAN and HSE06. HSE06 relaxed those starts. To find two states that a downhill path joins, one charge's structure is then given the other charge and relaxed. Each method relaxed both states at those spins, and followed each along the line through the minima, with closed shells kept unpolarised. Lower electronic states were searched for at both minima's structures, and not at the other points. The points take a looser SCF tolerance than the default, which moved a test's energy by under 0.2 meV. Where the carrier leaves its orbital on the defect, the difference of the two curves is extended as a straight line. Levels have Kumagai and Oba's correction (Phys. Rev. B 89, 195205), and count from that method's own band edges. The ions beyond the cell are added, as a second vibration that a point charge displaces, to the relaxation energies, Huang–Rhys factors, light, barriers and cross-sections. Cross-sections follow Alkauskas, Yan and Van de Walle (Phys. Rev. B 90, 075202), on each method's anharmonic curves. All take HSE06's electron–phonon coupling with the bands within 26 meV of the edge, uncorrected for the cell's charge, and a point charge's Sommerfeld factor at HSE06's harmonic mean mass. That analysis is by our own code. There is no spin–orbit coupling, dispersion term, vibrational entropy or narrowing of the gap by vibrations.", "lab_check": {"result": "This kind missed most of the marks that were set before it was compared with measurements. Only its levels passed. The figures are HSE06's, mostly for Si, Ge and GaN, and no gate oxide or silicon nitride was checked.", "levels": "Passed in HSE06 and DD-r²SCAN, and missed in the other two. 55 of 57 were found, and missed by 0.13 eV on average (10% of the gap), and by up to 0.67. DD-r²SCAN's missed by 0.13, HISS's by 0.18 and r²SCAN's by 0.28. Differences within a host missed by 0.14 eV, which is 90% of their mean size, though those over 0.2 eV had the right sign in 93% of pairs. The only three in oxides (Ga₂O₃ and ZnO) were all about 0.4 eV too shallow (34 to 71% of their depth). HSE06's gaps of GaN and AlN are 8% too narrow, and the other hybrids' 5 to 16% too wide. Oxides' gaps may be further off.", "relaxation_energies": "Missed. 20 were too large by 0.17 eV on average (53% of the measured mean), as an offset and not a factor, and the other hybrids' were larger still. In GaN about 0.07 eV of that comes from how the measured ones are defined. Changes within a host were good to 28%, and those over 0.1 eV had the right sign in 96% of pairs. Ten phonon energies were 37% too low, largely as they leave out the ions beyond the cell.", "light": "Missed. All 16 energies were too low, by 0.45 eV on average (17%; DD-r²SCAN's missed by 12% and HISS's by 11%) and by up to 1.3 in ZnO, though changes over 0.2 eV within a host all had the right sign. Ten widths in GaN were within 11% on average, but their order was unreliable.", "cross_sections": "Missed badly. 30 of 44 got a value. The 16 that release under three times their relaxation energy were off by a median factor of 10, and by up to 10⁵. The other 14 were off by a median factor of about 6,000, and by up to 10¹⁰ or more, nearly all too low, as were all 7 at attractive centres.", "barriers": "Missed. The cross-sections' own had a value for only 11, which missed by 0.02 eV on average, or as much as their size. Of the 16 classical barriers on the curves, 8 were under 0.1 eV, and the rest were 0.12 to 2.3 eV. So a high barrier or a small cross-section here doesn't show that the real capture is slow."}, "known_error": "A random sample, of 69 levels of 25 defects, was repeated in HSE06 in a cell about twice as large, at one k-point. In gaps over 2 eV the levels moved by 0.3% of the gap on average, the relaxation energies by 1.5% of their mean and the barriers by 5% of theirs. In narrower gaps those were 1.3%, 7% and 27%, the last mostly in a few cases. Cross-sections typically moved under twofold, but at worst by over 10⁵ (in Ge). By the later, fuller set of those repeats, about one in nine distances between the minima, and one in seven Huang–Rhys factors, moved by 10% or more. Searching 26 crossings in all coordinates changed their barriers by about 20% of their mean, and lowered 5 by over 0.1 eV. In a small cell, VASP's HSE06 repeated 172 sums of the two relaxation energies to 0.3% of their mean in the wider gaps, and to 0.5% in the narrower. In one more it ended in another electronic state, and was 55% higher. A barrier that rests on an extended curve is rough. Searching 47 defects again, with three times the random moves, found a state that was over 0.1 eV lower at 5 of their 154 stable charges (3%), all in oxides.", "definitions": "Q is the mass-weighted distance along the straight line from the higher charge's minimum (x = 0) to the lower's (x = 1). A charge's relaxation energy is its energy at the other's structure above its own minimum. Its phonon energy is from the cell's curvature along Q about that minimum, and its Huang–Rhys factor counts the phonons in its relaxation. A barrier on the curves is the least classical energy at which the two states meet, with the carrier at its band's edge. Tunnelling or a crossing off the line can make a real activation energy far lower, and a repulsive centre's field adds to it. Marcus's is (released − λ)²/4λ, for the mean relaxation energy λ, where the two are within twofold. A capture is inverted if it releases more than the final charge's relaxation energy. Light's energies are vertical ones, between the level and that band's edge. They're given where they lie in the gap and both charges keep the carrier on the defect, and don't show that it glows. A width is at half height, for a Gaussian. It takes one vibration along the line for all those in the cell, and so is narrower than they would give wherever soft and stiff ones both take part. A cross-section is for direct capture by many phonons alone, into one final structure, and is the coefficient over √(3kT/m), with the density-of-states mass. It leaves out capture through excited or hydrogen-like states, other vibrations, Auger capture and light, so a real one can be far larger. The carrier is taken to be in its band, though many oxides trap holes by themselves. A host's atom between the sites, with an empty site beside it, has sometimes just swung aside by about 1 Å, with its bonds whole. A small v is a vacancy.", "notes_with_values_in_HSE06_unless_they_name_another_method": ["Some of these results are doubtful; see the notes after them."], "band_gap_eV": {"HSE06": 7.82, "DD-r²SCAN": 10.58, "HISS": 8.97, "r²SCAN": 6.61}, "level_above_valence_band_eV": {"HSE06": 0.16, "DD-r²SCAN": 1.94, "HISS": 0.77, "r²SCAN": -0.72}, "distance_between_the_minima_u½Å": {"HSE06": 4.4, "DD-r²SCAN": 4.89, "HISS": 4.83, "r²SCAN": 3.26}, "longest_move_of_an_atom_Å": {"HSE06": 0.39, "DD-r²SCAN": 0.43, "HISS": 0.42, "r²SCAN": 0.28}, "part_of_each_relaxation_energy_from_ions_beyond_the_cell_eV": 0.33, "states": [{"charge": 2, "net_spin_μB": 2, "structure_in_HSE06": "One Zn lies between the sites, with 5 O at 1.96 to 2.52 Å. A 4-fold site of Si is empty, 1.66 Å from the Zn. Of the host's other atoms, these have drawn together: O–O from 2.65 to 1.46 Å.", "relaxation_is_a_rough_one_from_an_extended_curve_in": "HSE06 and r²SCAN", "relaxation_energy_eV": {"HSE06": 1.38, "DD-r²SCAN": 1.55, "HISS": 1.44, "r²SCAN": 0.73}, "phonon_energy_meV": {"HSE06": 22, "DD-r²SCAN": 21, "HISS": 21, "r²SCAN": 21}, "Huang_Rhys_factor": {"HSE06": 50.0, "DD-r²SCAN": 60.0, "HISS": 56.0, "r²SCAN": 21.0}}, {"charge": 1, "net_spin_μB": 1, "structure_in_HSE06": "One O lies between the sites, with 1 O at 1.45 Å and 1 Si at 1.72 Å. One Zn lies between the sites, with 4 O at 1.78 to 2.12 Å. A 4-fold site of Si is empty, 1.37 Å from the O and 1.39 Å from the Zn. A 2-fold site of O is empty, 1.10 Å from the O and 2.99 Å from the Zn. The two empty sites are 1.62 Å apart. Those two atoms are 2.65 Å apart.", "relaxation_energy_eV": {"HSE06": 1.44, "DD-r²SCAN": 1.8, "HISS": 1.76, "r²SCAN": 1.03}, "phonon_energy_meV": {"HSE06": 23, "DD-r²SCAN": 24, "HISS": 23, "r²SCAN": 24}, "Huang_Rhys_factor": {"HSE06": 51.0, "DD-r²SCAN": 64.0, "HISS": 63.0, "r²SCAN": 32.0}}], "electron_capture": {"reaction": "Zn_Si(+2) + e⁻ → Zn_Si(+1)", "centre": "attractive", "energy_released_eV": {"HSE06": 7.66, "DD-r²SCAN": 8.64, "HISS": 8.2, "r²SCAN": 7.32}, "barrier_rests_on_an_extended_curve_in": "HSE06, DD-r²SCAN, HISS and r²SCAN", "barrier_on_the_curves_eV": {"HSE06": "over 2.5", "DD-r²SCAN": "over 2.5", "HISS": "over 2.5", "r²SCAN": "over 2.5"}, "Marcus's_barrier_eV": {"HSE06": "over 2.5", "DD-r²SCAN": "over 2.5", "HISS": "over 2.5", "r²SCAN": "over 2.5"}, "emitted_light_eV": {"HSE06": 6.22, "DD-r²SCAN": 6.84, "HISS": 6.45, "r²SCAN": 6.29}, "its_width_at_0_K_eV": {"HSE06": 0.57, "DD-r²SCAN": 0.63, "HISS": 0.62}, "absorbed_light_that_frees_the_carrier_eV": {"DD-r²SCAN": 10.19}, "doubts_on_the_cross_section": "In HSE06 the capture releases over three times its relaxation energy, where one vibration gives far too little, and other routes usually take over. An attractive centre often captures much faster through its hydrogen-like states.", "direct_multiphonon_cross_section_at_300_K_cm²": {"HSE06": "under 1e-24", "DD-r²SCAN": "under 1e-24", "HISS": "under 1e-24", "r²SCAN": "under 1e-24"}, "in_HSE06": {"coupling_eV_per_u½Å": 0.012, "coupling_taken_at": "Zn_Si(+2)", "Sommerfeld_factor_at_300_K": 51.0}}, "hole_capture": {"reaction": "Zn_Si(+1) + h⁺ → Zn_Si(+2)", "centre": "repulsive", "energy_released_eV": {"HSE06": 0.16, "DD-r²SCAN": 1.94, "HISS": 0.77, "r²SCAN": -0.72}, "barrier_rests_on_an_extended_curve_in": "HSE06, HISS and r²SCAN", "barrier_on_the_curves_eV": {"DD-r²SCAN": 0.04}, "Marcus's_barrier_eV": {"HSE06": 0.28, "DD-r²SCAN": 0.01, "HISS": 0.11, "r²SCAN": 0.72}, "emitted_light_eV": {"DD-r²SCAN": 0.39}, "absorbed_light_that_frees_the_carrier_eV": {"HSE06": 1.6, "DD-r²SCAN": 3.74, "HISS": 2.53, "r²SCAN": 0.31}, "doubts_on_the_cross_section": "The coupling along the line is very weak, as it is where symmetry forbids it, so other vibrations, or a band just past the edge, may carry the capture. A point charge overstates the repulsion of so heavy or weakly screened a carrier.", "direct_multiphonon_cross_section_at_300_K_cm²": {"HSE06": "under 1e-24", "DD-r²SCAN": "under 1e-24", "HISS": "under 1e-24", "r²SCAN": "under 1e-24"}, "in_HSE06": {"coupling_eV_per_u½Å": 0.0035, "coupling_taken_at": "Zn_Si(+2)", "Sommerfeld_factor_at_300_K": 4.2e-10}}, "agreement_between_methods": {"the_level_lies": {"in the gap's lower half": "HSE06, DD-r²SCAN and HISS", "outside the gap": "r²SCAN"}, "the_lower_barrier_on_the_curves_is": {"the hole's": "HSE06, DD-r²SCAN, HISS and r²SCAN"}, "the_electron's_capture_is": {"inverted": "HSE06, DD-r²SCAN, HISS and r²SCAN"}, "the_hole's_capture_is": {"not inverted": "HSE06, HISS and r²SCAN", "inverted": "DD-r²SCAN"}, "range_of_λ_among_the_hybrids_as_percent_of_its_mean": 17}, "atoms_in_HSE06": {"orbital_that_takes_the_carrier": "By Löwdin's projections at x = 0.5 and one k-point, which can make like atoms differ, it has 72% on O3 (mostly p) and 14% on O7 (mostly p), and 3% on the half of the atoms that is furthest from the defect.", "bonds_and_near_distances_that_change_most_Å_from_+2_to_+1": ["O3–O4 2.97 → 3.26", "O3–Zn1 1.960 → 1.782", "Si1–O3 1.672 → 1.568", "O5–Zn1 2.029 → 2.122", "O4–Zn1 2.047 → 1.986", "O2–Zn1 2.027 → 2.071", "Si1–O6 1.583 → 1.622"], "columns": "atom | place at x = 0, in Å from the defect's middle | move to x = 1, in Å | moments at x = 0 and 1, in μB | Bader charges likewise", "nearest_atoms": ["Zn1 | 0.49 0.43 -0.50 | 0.02 -0.32 0.21 | 0.03 0.02 | 1.47 1.43", "O1 | -1.69 -0.51 0.85 | -0.15 -0.06 -0.15 | 0.03 0.03 | -0.74 -0.76", "O2 | -1.36 0.77 0.23 | -0.05 -0.06 -0.07 | 0.00 0.00 | -0.86 -0.86", "O3 | 1.21 -0.21 1.21 | -0.07 0.21 0.17 | 0.79 0.01 | -0.91 -1.52", "O4 | -0.21 -1.39 -1.12 | -0.07 -0.10 -0.04 | 0.81 0.79 | -0.88 -0.89", "O5 | 2.02 0.39 -1.84 | -0.04 0.00 0.04 | 0.00 0.00 | -1.62 -1.63", "Si1 | 2.09 -0.74 2.52 | -0.02 0.06 -0.09 | 0.03 0.00 | 3.34 3.34", "O6 | 1.53 -2.11 3.08 | 0.01 0.01 -0.07 | 0.01 0.00 | -1.66 -1.67", "O7 | 3.45 -0.92 1.69 | 0.10 -0.03 0.11 | 0.13 0.00 | -1.58 -1.68", "O8 | 2.08 0.41 3.61 | 0.10 -0.09 0.10 | 0.01 0.00 | -1.66 -1.67"]}, "curves_in_HSE06": {"columns": "x | Q in u½Å | the cell's energy in eV above its own minimum, of Zn_Si(+2) | of Zn_Si(+1). Brackets mark a point that the curve leaves out, as one charge's electrons are changing their state there or before it, and a dash one that wasn't obtained.", "points": ["-1.45 | -6.39 | 2.627 | –", "-1.08 | -4.77 | 1.413 | –", "-0.72 | -3.17 | 0.608 | –", "-0.36 | -1.59 | 0.150 | (1.799)", "0.00 | 0.00 | 0.000 | 1.107", "0.25 | 1.10 | 0.068 | 0.666", "0.50 | 2.20 | 0.261 | 0.308", "0.75 | 3.30 | (0.520) | 0.077", "1.00 | 4.40 | (0.764) | 0.000", "1.33 | 5.88 | (1.106) | 0.134", "1.71 | 7.54 | (1.599) | 0.591", "2.10 | 9.27 | – | 1.401", "2.51 | 11.04 | – | 2.613"]}, "host_crystal": {"primitive_cell_Å": ["4.9192 0.0000 0.0000", "-2.4596 4.2602 0.0000", "0.0000 0.0000 5.4160"], "supercell_matrix": [[-2, 1, 0], [-2, -3, 0], [2, 1, 2]], "nearest_image_Å": 13, "means_over_directions_in_r²SCAN": {"optical_permittivity": 2.4, "static_permittivity": 4.5, "mean_longitudinal_optical_phonon_meV": 124}, "masses_of_one_band_and_valley_in_HSE06": {"electron": {"density_of_states": 0.49, "harmonic_mean": 0.49}, "hole": {"density_of_states": 4.2, "harmonic_mean": 3.0}}}, "notes_on_the_results": {"notes_with_values_in_HSE06_unless_they_name_another_method": ["In Zn_Si(+2), Zn has left its site.", "The search for starts, in HSE06 or r²SCAN, met a state well under its own lowest Zn_Si(+2), at this charge or another, in which the host had rearranged further or another defect had formed. That state wasn't taken as a start.", "In Zn_Si(+1), Zn has left its site.", "The search for starts, in HSE06 or r²SCAN, met a state well under its own lowest Zn_Si(+1), at this charge or another, in which the host had rearranged further or another defect had formed. That state wasn't taken as a start.", "In the search for starts Zn_Si(+1) had another spin within 0.1 eV, so its spin is undecided.", "In HSE06, HISS and r²SCAN the carrier changes its orbital on the defect between the minima. The curves keep to one orbital, so barriers beyond that change are less sure.", "In HSE06 and HISS a second electron changes its orbital between the two states, so a real capture probably passes through an excited state.", "In r²SCAN the level lies outside the gap, so one of the two charges would give up its carrier to a band.", "A level that involves a strongly relaxed state can depend on the cell. "]}, "run_times": ["HSE06 relaxation and search for lower electronic states in our DFT code, 3 runs (144 atoms): 30 to 38 s each on one H200.", "HSE06 in our DFT code: both charges' relaxations, the points of both curves, and the searches for lower electronic states (144 atoms): 170 s on one H200.", "HSE06 relaxation of the perfect supercell, and band edges in the primitive cell, in our DFT code (144 atoms): 15 s on one H200.", "HSE06 electron–phonon couplings with the band edges in our DFT code (144 atoms): 138 s on one H200.", "DD-r²SCAN in our DFT code: both charges' relaxations, the points of both curves, and the searches for lower electronic states (144 atoms): 345 s on one H200.", "DD-r²SCAN relaxation of the perfect supercell, and band edges in the primitive cell, in our DFT code (144 atoms): 14 s on one H200.", "HISS in our DFT code: both charges' relaxations, the points of both curves, and the searches for lower electronic states (144 atoms): 221 s on one H200.", "HISS relaxation of the perfect supercell, and band edges in the primitive cell, in our DFT code (144 atoms): 24 s on one H200.", "r²SCAN in our DFT code: both charges' relaxations, the points of both curves, and the searches for lower electronic states (144 atoms): 621 s on 32 vCPUs (Intel Xeon).", "r²SCAN relaxation of the perfect supercell, and band edges in the primitive cell, in our DFT code (144 atoms): 10 s on 32 vCPUs (AMD EPYC)."]}